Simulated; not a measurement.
{"formula": "Fe5Ni6Zn", "space_group": "Immm", "property": "electric field gradients and quadrupole couplings", "method": {"name": "r²SCAN", "program": "our DFT code", "known_error": "In our tests on 74 crystals, none a known magnet or with a U, 83 quadrupole couplings lay typically 10% from the measured ones, but small ones can be far off, and in four salts with nearly degenerate d orbitals Fe's Mössbauer splittings were mostly 1.6 to 3 times too large."}, "notes": ["The gradients are for atoms at rest. Vzz is the tensor's principal value of largest size. A coupling is the size of eQVzz/h, for the isotope's tabulated quadrupole moment Q (Stone, IAEA, INDC(NDS)-0833, 2021). A site's number counts its element's sites in the structure's order.", "The gradients are those of the magnetic state, whose order, uneven filling of the orbitals or slight distortion can give a site a gradient or an asymmetry that the structure's symmetry forbids. Where it makes a site's atoms differ, the largest is given. An NQR line leaves out the hyperfine field of that order, which would split it.", "The remaining notes are on the crystal's structure and ground state.", "r²SCAN puts the magnetic metals Cr, Fe and Co too low in energy beside many of their compounds, so one that has been made can seem unstable, most of all where that element is among its competing phases.", "r²SCAN can give a metal moments that are too large, or that the real one lacks, and can choose the wrong order."], "caution": "Some of these results are doubtful; see the notes after them.", "values": {"sites": {"Fe1": {"Vzz_1e21_V_per_m2": 3.56, "asymmetry": 0.18}, "Fe2": {"Vzz_1e21_V_per_m2": 0.81, "asymmetry": 0.42}, "Fe3": {"Vzz_1e21_V_per_m2": 4.67, "asymmetry": 0.01}, "Ni1": {"Vzz_1e21_V_per_m2": 0.48, "asymmetry": 0.6, "isotope": "61Ni", "quadrupole_coupling_size_MHz": 1.86, "highest_NQR_line_MHz": 0.985}, "Ni2": {"Vzz_1e21_V_per_m2": -0.69, "asymmetry": 0.68, "isotope": "61Ni", "quadrupole_coupling_size_MHz": 2.69, "highest_NQR_line_MHz": 1.44}, "Zn": {"Vzz_1e21_V_per_m2": -0.57, "asymmetry": 0.14, "Vzz_axis": "along a", "isotope": "67Zn", "quadrupole_coupling_size_MHz": 1.69, "highest_NQR_line_MHz": 0.504}}}, "structure": {"cell": {"a": 3.603, "b": 6.927, "c": 10.852}, "sites": [["Fe", "2a", 0, 0, 0], ["Fe", "4i", 0, 0, 0.3266], ["Fe", "4j", 0.5, 0, 0.1604], ["Ni", "4h", 0, 0.243, 0.5], ["Ni", "8l", 0, 0.2525, 0.1682], ["Zn", "2d", 0.5, 0, 0.5]], "relaxed_in": "r²SCAN", "starting_structure": "a calculated one from the Alexandria database"}, "ground_state": {"method": "r²SCAN", "program": "our DFT code", "energy_above_hull_meV_per_atom": 25, "magnetic_order": "ferromagnetic"}, "notes_on_the_results": {"notes": ["At Zn, a coarser mesh of k-points changes the gradient by 6%.", "The gradient at Ni1 and Ni2 is less sure than the known error says. In our repeats of gradients over 0.3 × 10²¹ V/m² that passed our other checks, our DFT code's and VASP's sizes differed by over a quarter at 17 of 48 sites of Ni and 12 of 44 of Ir, against 4% of all others.", "At Fe1, Fe2, Fe3, Ni1 and Ni2, a coarser mesh of k-points may change the gradient by up to a quarter, or by 0.04 × 10²¹ V/m² where it is small."]}, "run_times": {"this_property": ["Our DFT code, r²SCAN single point with electric field gradients, 2 runs (12 atoms, spin-polarised): 61 s (675 k-points) and 1.9 min (1,500 k-points) on 16 vCPUs (AMD EPYC)."]}}